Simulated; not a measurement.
{"formula": "MnRh2Ir", "space_group": "I4/mmm", "property": "relaxed structure and formation energy", "method": {"name": "r²SCAN", "program": "our DFT code", "known_error": "On magnetic metals in our tests, it missed measured formation enthalpies by 0.08 eV per atom and volumes by 2% on average. Its competing phases and elements may have used any of our builds. Put on one zero, their energies agreed within 0.13 meV per atom in nine of ten, but about one magnetic run in fifty ended in another state."}, "notes": ["A learned potential took the relaxation's first steps, and DFT finished it. No distortion of lower symmetry was looked for, except any that an order of spins or orbitals brings, so the crystal may be unstable against one.", "The values with spin–orbit coupling rest on a further run, with no atom moved and the spins started along c. All the others leave it out.", "The hull is built from a list of measured and predicted phases of these elements, in the same method. Most of those were relaxed by a learned potential and then loosely by DFT, which in a few left the potential's cell as it was.", "In our tests the cohesive energies of 22 transition metals missed by 0.4 eV per atom on average, and a compound carries its elements' errors in proportion.", "The states at the Fermi level are averaged over about 0.1 eV.", "The formation energy is relative to antiferromagnetic δ-Mn (lower in r²SCAN than its usual form), fcc Rh and fcc Ir.", "Our list of phases has no other structure of this formula, so none was compared.", "r²SCAN can give a metal moments that are too large, or that the real one lacks, and can choose the wrong order."], "structure": {"cell": {"a": 3.798, "c": 7.654}, "sites": [["Mn", "2a", 0, 0, 0], ["Rh", "4d", 0, 0.5, 0.25], ["Ir", "2b", 0, 0, 0.5]], "relaxed_in": "r²SCAN", "before_relaxation": {"source": "a calculated one from the Alexandria database", "space_group": "I4/mmm", "cell": {"a": 3.804, "c": 7.668}, "sites": [["Mn", "2a", 0, 0, 0], ["Rh", "4d", 0, 0.5, 0.25], ["Ir", "2b", 0, 0, 0.5]]}}, "values": {"formation_energy_eV_per_atom": -0.243, "energy_above_hull_meV_per_atom": 2, "cohesive_energy_eV_per_atom": 5.55, "band_gap_eV": 0.0, "states_at_fermi_level_per_eV_per_atom": 0.87, "unenhanced_sommerfeld_coefficient_mJ_per_K2_per_mol_of_atoms": 2.04, "density_g_per_cm3": 13.62, "volume_Å3_per_atom": 13.8, "magnetic_order": "antiferromagnetic", "kind_of_order_is_decided_in_this_method": true, "net_moment_μB_per_formula_unit": 0.0, "formation_energy_with_spin_orbit_eV_per_atom": -0.248, "band_gap_with_spin_orbit_eV": 0.0, "states_at_fermi_level_with_spin_orbit_per_eV_per_atom": 0.9, "dimensions_of_bonding": 3, "is_polar": false, "nearest_neighbours_Å": {"Mn–Ir": 2.69, "Rh–Rh": 2.69}, "neighbours": {"Mn": "4 Ir at 2.69 Å and 8 Rh at 2.70 Å [cuboctahedron]", "Rh": "4 Rh at 2.69 Å, 4 Mn at 2.70 Å and 4 Ir at 2.70 Å [cuboctahedron]", "Ir": "4 Mn at 2.69 Å and 8 Rh at 2.70 Å [cuboctahedron]"}, "shortest_distances_of_other_pairs_Å": {"Mn–Mn": 3.8, "Ir–Ir": 3.8}, "lowest_mixture_of_other_formulas": [{"formula": "MnRh7", "space_group": "Fm-3m", "share_of_atoms": 0.444, "formation_energy_eV_per_atom": -0.129, "structure_is_by_analogy": true}, {"formula": "MnIr", "space_group": "P4/mmm", "share_of_atoms": 0.389, "formation_energy_eV_per_atom": -0.471, "structure_is_by_analogy": true}, {"formula": "Rh2Ir", "space_group": "Immm", "share_of_atoms": 0.167, "formation_energy_eV_per_atom": -0.025, "structure_is_from": "Alexandria"}], "energy_above_that_mixture_meV_per_atom": 2}, "repeats": [{"of": "relaxation and ground state", "report": ["VASP relaxed MnRh₂Ir again in r²SCAN, from our DFT code's structure but with its own starting spins, with VASP's own PAW files and energies of the elements. Our DFT code's values are in brackets.", "It has space group I4/mmm, with a = 3.803 Å (3.798 Å), c = 7.646 Å (7.654 Å).", "Formation energy: −0.242 eV per atom (−0.243).", "Volume: 13.82 Å³ per atom (13.80).", "Gap: 0.00 eV (0.00).", "Net moment: 0.00 μB per formula unit (0.00).", "Largest site moment: 3.74 μB (3.73).", "Magnetism: antiferromagnetic, with no net moment. Spins are parallel out to 3.80 Å, and opposed in all of the Mn–Mn pairs at 4.67 Å and in none at 5.38 Å. The spins form alternating (001) layers, 3.8 Å apart. The moments within atomic spheres, whose radii are about 0.4 of each atom's shortest bond and so grow with it, are Mn ±3.74, Ir ±0.04 μB.", "This is the lowest state found from five collinear starts. On the structure relaxed from parallel spins, rougher runs with fewer k-points give the states these energies in meV per Mn, by the share of Mn–Mn pairs that are opposed: this order (none at 3.82 Å and all at 4.67 Å), −173; all at 3.82 Å and half at 4.67 Å, −143; half at 3.82 Å and 3/4 at 4.67 Å, −127; half at 3.82 Å and half at 4.67 Å, −115; parallel, 0. With each relaxed and with the full k-points, this state lies 171 meV per Mn below parallel spins."], "run_times": {"this_calculation": ["The learned potential PET-OMat, finite-difference Hessian to precondition DFT's relaxation, 3 runs: from 9 s to 12 s (both of those: 4 atoms) on 4 vCPUs, summing to 31 s."]}}], "run_times": {"relaxation_and_ground_state": ["The learned potential PET-OMat, first guess at the structure, which DFT may not use (4 atoms): 9 s on 4 vCPUs (AMD EPYC).", "Our DFT code, r²SCAN single point, 9 runs (spin-polarised): from 7 s (4 atoms, 144 k-points) to 36 s (8 atoms, 810 k-points) on 4 vCPUs (Intel Xeon), summing to 2.5 min.", "Our DFT code, r²SCAN single point, 2 runs (spin-polarised, light settings): 16 s (16 atoms, 256 k-points) and 23 s (8 atoms, 500 k-points) on 16 vCPUs (Intel Xeon).", "Our DFT code, r²SCAN relaxation (4 atoms, 800 k-points, spin-polarised, 5 steps): 25 s on 4 vCPUs (Intel Xeon).", "Our DFT code, r²SCAN relaxation, 3 runs (spin-polarised, 4 steps): from 7 s (8 atoms, 384 k-points) to 26 s (4 atoms, 3,888 k-points) on 16 vCPUs, summing to 41 s.", "Our DFT code, r²SCAN single point with band energies (8 atoms, 810 k-points, bands at 175 k-points, spin-polarised): 12 s on 16 vCPUs (Intel Xeon).", "Our DFT code, r²SCAN single point with density of states (8 atoms, 216 k-points, 1,728-point k-mesh for the density of states, spin-polarised): 13 s on 16 vCPUs (Intel Xeon).", "Our DFT code, r²SCAN+SOC single point with density of states (8 atoms, 216 k-points, 1,728-point k-mesh for the density of states): 60 s on 16 vCPUs (Intel Xeon).", "Together these used 56 vCPU-minutes."]}}